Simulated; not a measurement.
{"title": "On amorphous HfO₂ with 6.7 F per nm², one Hf atom takes 3 C₂H₅ in exchange for the surface's halide", "sort": "ligand exchange", "process": "A model of a step in thermal atomic layer etching. Materials and reagents are varied systematically, so this pair needn't be a known or workable etch.", "surface": "amorphous HfO₂ with 6.7 F per nm². The reacting atom is one of the top Hf atoms, chosen for its bonds to F. As prepared it has 5 F and 1 O as neighbours, of which 1 F is terminal. But the starting surface here is a rebuilt form that a search found, 0.21 eV below the prepared one in r²SCAN+rVV10, in which the Hf atom has 5 F and 1 O as neighbours. An O and an F beside that atom have traded sites.", "notation": "Each energy is that of its equation's right side less the left, so it's negative where energy is released. What isn't in square brackets is a gas.", "series": [{"series": "On fluorides and fluorinated surfaces, a metal atom takes 3 C₂H₅ in exchange for the surface's halide", "what_changes": "the surface", "here": "amorphous HfO₂ with 6.7 F per nm²"}, {"series": "On surfaces of HfO₂ that end in a halide, a metal atom takes 3 C₂H₅ in exchange for the surface's halide", "what_changes": "the face or the site", "here": "amorphous HfO₂ with 6.7 F per nm²"}, {"series": "On amorphous HfO₂ with 6.7 F per nm², one Hf atom takes 3 of an anionic ligand in exchange for the surface's halide", "what_changes": "the ligand", "here": "C₂H₅"}, {"series": "On amorphous HfO₂ with 6.7 F per nm², one Hf atom takes one C₂H₅ after another", "what_changes": "their number", "here": 3}], "method": {"slab": "The slab was cut from a glass that the learned potential PET-MAD-S 1.6 quenched from the melt, and that r²SCAN+rVV10 relaxed to zero stress. Its lower part is held, and carries three split water molecules. That potential placed the water, and annealed the slab, and r²SCAN+rVV10 then chose among several forms. The top's F atoms took the places of the hydroxyls from four split water molecules. For this record DFT relaxed all but the 49 held atoms of the slab's 97 (Hf₂₈H₆O₅₅F₈), in a periodic cell of 11.05 by 10.82 Å at 92° (1.19 nm²) that is 32.5 Å high.", "dft": "Plane-wave PAW DFT in our DFT code, with a cutoff of 570 eV (around which the plane waves fade out), the Γ point alone, Gaussian smearing of 0.02 eV and a dipole correction. Each gas is one molecule in a box, at the same cutoff. Structures were converged on r²SCAN+rVV10's own forces, to 0.03 eV/Å unless a doubt says otherwise, by our optimiser, in which a learned potential only chooses the next point. Each energy is then a single point with a search for lower electronic states, magnetic ones included. The values in HSE06-D3(BJ), rev-vdW-DF2, RPBE and ωB97M-V are such single points on r²SCAN+rVV10's structures, and not those methods' own minima or saddles. RPBE has no dispersion term, so can put a state that dispersion binds, as it does a large adsorbed molecule, far too high.", "search": "Each changed surface was searched with the potential PET-MAD-S 1.6, learned from r²SCAN without spin, with D3(BJ) added, in 432 to 528 relaxations from random starts, short hot dynamics, ligands placed anew and hops of anions. Only forms in which every ligand is whole and bonded to the reacting atom, and no other metal atom has moved by over 1.6 Å, were counted. Those counts include a deeper search, from new starts and with more moves of anions, for the surface with 2 C₂H₅ on its Hf atom and 2 F fewer, the surface with 3 C₂H₅ on its Hf atom and 3 F fewer and the surface without its Hf atom and 4 F. The vacancy was also searched without the limit on moves, which gained 0.1 eV at most. More starts were then made from these states' forms and their relatives' (with other ligands, or more or fewer, on this slab or a like one), and most were first relaxed and ranked with a second learned potential. Such a start led DFT to the given form of [the starting surface] and [the surface with 3 C₂H₅ on its Hf atom and 3 F fewer]. This record's counts and times leave out that ranking, and the starts that weren't kept. Molecules' shapes and spins were searched with the learned potential OrbMol-v2. DFT relaxed the lowest one or few of each, and its own lowest is given. A lower form may exist."}, "known_errors": ["This sort missed our check against the temperatures at which chlorosilanes and TiCl₄ begin to etch fluoride powders, which tests only an order. Over 17 cases, the energy of an atom's whole removal from one flat face in r²SCAN+rVV10 put 28 of 38 like pairs (74%) in the measured order, where the mark was 75% and chance gives 50%. Those cases rest on seven slabs, and no other ligand or sort of surface was tested.", "A search with twice the effort and another seed led DFT to a form of one of the changed surfaces over 0.1 eV lower in 11 of 46 repeated cases (by up to 1.33 eV). Those repeats were made without any deeper search. On halides, slabs with 1.5 to 2.1 times the atoms changed 12 cases' energies by 0.076 eV on average (2.1% of their mean size), and by at most 0.22. VASP, on the same structures and where it found the same total moments, changed 26 cases' energies by 0.035 eV on average (1.3% of their mean size), and by at most 0.18. A finer k-mesh changed 24 cases' energies by 0.007 eV on average (0.2% of their mean size), and by at most 0.08.", "With two or more ligands on the atom, one search alone can miss a far lower form. ", "Molecules and crystals passed our check of the changes between like cases, against measured or tabulated enthalpies, which include the vibrations that these energies lack. r²SCAN+rVV10's mean errors, with their shares of the enthalpies' mean size, were 0.17 eV (5%) for 19 sublimations of halides, 0.10 eV (9%) for 13 gaseous dimers and adducts, 0.31 eV (33%) for 9 gas reactions that each exchange two to four F for Cl (half of it from InF₃ alone) and 0.33 eV (35%) for 4 reactions that form gaseous acetylacetonates. In the first two groups its values mostly lie above the enthalpies. On r²SCAN+rVV10's structures the four shares were 4, 8, 50 and 52% in HSE06-D3(BJ); 11, 10, 39 and 46% in rev-vdW-DF2; 43, 42, 41 and 53% in RPBE; 4, 5, 35 and 24% in ωB97M-V.", "Energies are electronic ones, extrapolated to no smearing, with no zero-point, thermal or entropy terms and no spin–orbit coupling. They hold for this slab and coverage, and the slab's size wasn't varied for this case.", "These are differences between minima. No barrier was calculated, nor any decomposition of the ligands, and each gas is the one written molecule, though some would condense or form larger ones."], "doubts": ["This is one patch of 1.2 nm² of one glass, whose sites differ from each other and from other patches'."], "values": [{"quantity": "energy to take up the last ligand from its acid", "definition": "[the surface with 2 C₂H₅ on its Hf atom and 2 F fewer] + C₂H₆ → [the surface with 3 C₂H₅ on its Hf atom and 3 F fewer] + HF", "eV": {"r²SCAN+rVV10": 2.73, "HSE06-D3(BJ)": 2.46, "rev-vdW-DF2": 2.66, "RPBE": 2.95, "ωB97M-V": 2.64}, "agreement": "The 4 methods with dispersion agree on the sign, and span 0.27 eV, or 10% of r²SCAN+rVV10's value. RPBE, without dispersion, has the same sign as r²SCAN+rVV10."}, {"quantity": "energy for the atom to leave with its ligands", "definition": "[the surface with 3 C₂H₅ on its Hf atom and 3 F fewer] → [the surface without its Hf atom and 4 F] + HfF(C₂H₅)₃", "eV": {"r²SCAN+rVV10": 3.98, "HSE06-D3(BJ)": 3.9, "rev-vdW-DF2": 3.1, "RPBE": 0.53, "ωB97M-V": 4.23}, "agreement": "The 4 methods with dispersion agree on the sign, and span 1.13 eV, or 28% of r²SCAN+rVV10's value. RPBE, without dispersion, has the same sign as r²SCAN+rVV10."}, {"quantity": "energy for the atom to leave as its plain halide", "definition": "[the starting surface] → [the surface without its Hf atom and 4 F] + HfF₄", "eV": {"r²SCAN+rVV10": 4.53, "HSE06-D3(BJ)": 4.27, "rev-vdW-DF2": 3.63, "RPBE": 1.97, "ωB97M-V": 4.66}, "agreement": "The 4 methods with dispersion agree on the sign, and span 1.03 eV, or 23% of r²SCAN+rVV10's value. RPBE, without dispersion, has the same sign as r²SCAN+rVV10."}, {"quantity": "energy of the whole removal from this site", "definition": "[the starting surface] + 3 C₂H₆ → [the surface without its Hf atom and 4 F] + HfF(C₂H₅)₃ + 3 HF", "eV": {"r²SCAN+rVV10": 12.0, "HSE06-D3(BJ)": 11.4, "rev-vdW-DF2": 10.92, "RPBE": 9.44, "ωB97M-V": 11.98}, "agreement": "The 4 methods with dispersion agree on the sign, and span 1.08 eV, or 9% of r²SCAN+rVV10's value. RPBE, without dispersion, has the same sign as r²SCAN+rVV10."}, {"quantity": "energy to take up the last ligand from another reagent", "definition": "[the surface with 2 C₂H₅ on its Hf atom and 2 F fewer] + Zn(C₂H₅)₂ → [the surface with 3 C₂H₅ on its Hf atom and 3 F fewer] + ZnF(C₂H₅)", "eV": {"r²SCAN+rVV10": 1.41, "HSE06-D3(BJ)": 1.24, "rev-vdW-DF2": 1.4, "RPBE": 1.67, "ωB97M-V": 1.37}, "agreement": "The 4 methods with dispersion agree on the sign, and span 0.17 eV, or 12% of r²SCAN+rVV10's value. RPBE, without dispersion, has the same sign as r²SCAN+rVV10."}, {"quantity": "energy of the whole removal from this site by that reagent", "definition": "[the starting surface] + 3 Zn(C₂H₅)₂ → [the surface without its Hf atom and 4 F] + HfF(C₂H₅)₃ + 3 ZnF(C₂H₅)", "eV": {"r²SCAN+rVV10": 8.04, "HSE06-D3(BJ)": 7.75, "rev-vdW-DF2": 7.12, "RPBE": 5.6, "ωB97M-V": 8.19}, "agreement": "The 4 methods with dispersion agree on the sign, and span 1.07 eV, or 13% of r²SCAN+rVV10's value. RPBE, without dispersion, has the same sign as r²SCAN+rVV10."}], "notes": ["In the search for the surface with 2 C₂H₅ on its Hf atom and 2 F fewer, the learned potential met a form 0.45 eV below its own lowest, in which a ligand was no longer bonded to the reacting atom, and which DFT didn't calculate. That form was passed over, so the state may be metastable.", "With 2 C₂H₅, 1 of the surface's own O has changed site. That state's energy includes this, on which the methods can differ much.", "In the search for the surface with 3 C₂H₅ on its Hf atom and 3 F fewer, the learned potential met a form 0.71 eV below the given one, in which a ligand broke up or bonded to another atom than a metal's, and which DFT didn't calculate. That potential is unreliable where electrons pass to such a metal: it put a hydride on ZrF₄ 2.2 eV lower with its H moved to an F, which in r²SCAN+rVV10 is 2.7 eV higher.", "With 3 C₂H₅, a ligand is mainly bonded to a neighbouring Hf atom.", "Around the vacancy, 1 of the surface's own O has changed site. That state's energy includes this, on which the methods can differ much."], "states": {"about": "All of these are r²SCAN+rVV10's, unless a key names another method. An atom's number is its place in the cell, and a bonded neighbour is any atom within about 1.3 times the sum of the covalent radii. A slab's gap and edges are those of the whole thin slab at its k-points, surface states and underside included, so they aren't the material's own. Where a molecule has no bound empty level, its LUMO is a state of its box. The dipole is the whole cell's, and is positive where its positive end is on top. Numbers differ from state to state. Positions are those of the reacting atom, its ligands and their bonded neighbours, or of the atoms around a vacancy, with the vacuum along +z.", "each": [{"state": "the starting surface", "formula": "Hf₂₈H₆O₅₅F₈", "other_starts_relaxed_by_dft_lie_higher_by_eV": [0.21], "bonded_neighbours_Å": {"Hf55": "F97 1.88, F72 2.07, F94 2.12, F96 2.16, F95 2.20, O81 1.94"}, "bonds_that_tie_it_to_the_surface_Å": {"Hf55": [1.94, 2.07, 2.12, 2.16, 2.2]}, "bader_charges_e": {"Hf55": 2.83}, "gap_eV": {"r²SCAN+rVV10": 4.42, "HSE06-D3(BJ)": 5.53}, "band_edges_from_the_vacuum_eV": {"r²SCAN+rVV10": {"highest_filled": -7.47, "lowest_empty": -3.05}, "HSE06-D3(BJ)": {"highest_filled": -8.19, "lowest_empty": -2.66}}, "dipole_e_Å": -0.63, "positions_Å": "Hf55 4.42 5.08 17.03; F72 5.22 3.18 17.17; O81 6.02 6.02 16.47; F94 3.00 6.65 17.15; F95 2.74 3.65 16.98; F96 3.51 5.46 15.11; F97 4.49 5.29 18.90"}, {"state": "the surface with 2 C₂H₅ on its Hf atom and 2 F fewer", "formula": "Hf₂₈C₄H₁₆O₅₅F₆", "other_starts_relaxed_by_dft_lie_higher_by_eV": [0.01, 0.03, 0.58], "bonded_neighbours_Å": {"Hf55": "O80 1.96, F71 2.05, F95 2.10, F93 2.19, C96 2.22, C103 2.47"}, "bonds_that_tie_it_to_the_surface_Å": {"Hf55": [1.96, 2.05, 2.1, 2.19]}, "ligands'_bonds_to_metal_atoms_Å": ["C₂H₅: C96–Hf55 2.22", "C₂H₅: C103–Hf55 2.47, C103–Hf70 2.36"], "rise_from_its_starting_place_Å": -0.33, "bader_charges_e": {"Hf55": 2.58, "C96": -0.43, "C103": -0.57, "sum over the ligands": -1.06}, "gap_eV": {"r²SCAN+rVV10": 3.87, "HSE06-D3(BJ)": 4.86}, "dipole_e_Å": 0.05}, {"state": "the surface with 3 C₂H₅ on its Hf atom and 3 F fewer", "formula": "Hf₂₈C₆H₂₁O₅₅F₅", "other_starts_relaxed_by_dft_lie_higher_by_eV": [0.14, 0.23, 0.23, 0.29], "bonded_neighbours_Å": {"Hf55": "O80 1.93, O51 2.37, F94 2.17, F93 2.25, C95 2.27, C102 2.42"}, "bonds_that_tie_it_to_the_surface_Å": {"Hf55": [1.93, 2.17, 2.25, 2.37]}, "ligands'_bonds_to_metal_atoms_Å": ["C₂H₅: C95–Hf55 2.27", "C₂H₅: C102–Hf55 2.42, C102–Hf73 2.35", "C₂H₅: C109–Hf55 2.97, C109–Hf78 2.28, C110–Hf78 2.72"], "rise_from_its_starting_place_Å": -0.32, "bader_charges_e": {"Hf55": 2.54, "C95": -0.4, "C102": -0.63, "C109": -0.51, "sum over the ligands": -1.63}, "gap_eV": {"r²SCAN+rVV10": 3.51, "HSE06-D3(BJ)": 4.48}, "band_edges_from_the_vacuum_eV": {"r²SCAN+rVV10": {"highest_filled": -5.77, "lowest_empty": -2.26}, "HSE06-D3(BJ)": {"highest_filled": -6.35, "lowest_empty": -1.87}}, "dipole_e_Å": -0.08, "positions_Å": "O51 3.87 3.08 15.18; Hf55 4.44 4.79 16.71; Hf73 4.84 1.47 16.04; Hf78 1.80 3.15 15.23; O80 6.04 5.82 16.40; F93 3.09 6.57 16.99; F94 3.51 5.53 14.89; C95 4.22 5.24 18.93; C96 5.17 6.36 19.36; H97 4.36 4.37 19.58; H98 3.19 5.57 19.11; H99 6.22 6.07 19.26; H100 5.03 7.26 18.76; H101 5.02 6.65 20.41; C102 5.64 2.93 17.69; C103 5.17 1.88 18.71; H104 6.58 2.57 17.23; H105 6.01 3.78 18.27; H106 4.40 2.28 19.37; H107 4.70 0.96 18.29; H108 6.00 1.48 19.30; C109 2.15 3.06 17.48; C110 0.63 2.91 17.67; H111 2.61 2.09 17.72; H112 2.52 3.76 18.23; H113 0.18 3.84 18.03; H114 0.06 2.66 16.74; H115 0.36 2.09 18.33"}, {"state": "C₂H₆", "formula": "C₂H₆", "bonded_neighbours_Å": {"H1": "C2 1.09"}, "bader_charges_e": {"H1": -0.02, "C2": 0.06}}, {"state": "HF", "formula": "HF", "bonded_neighbours_Å": {"H1": "F2 0.92"}, "bader_charges_e": {"H1": 0.72, "F2": -0.72}}, {"state": "the surface without its Hf atom and 4 F", "formula": "Hf₂₇H₆O₅₅F₄", "other_starts_relaxed_by_dft_lie_higher_by_eV": [0.21, 0.35, 0.42], "bonded_neighbours_Å": {"F92": "Hf82 1.91", "Hf82": "F92 1.91, O81 1.96, O67 1.99, O76 2.11, O54 2.18", "Hf77": "O23 2.00, O51 2.01, O73 2.07, O76 2.15, O53 2.24, O64 2.26", "Hf72": "O23 1.98, O57 1.99, O51 2.07, O65 2.08, F80 2.23, F75 2.34", "Hf70": "F69 1.89, O55 2.01, O78 2.05, O60 2.07, O66 2.11", "Hf24": "O44 2.00, O64 2.01, O25 2.02, O51 2.08, O10 2.11, O79 2.23", "O79": "Hf48 1.99, Hf38 2.20, Hf24 2.23", "Hf38": "O34 1.99, O29 2.05, O10 2.09, O55 2.13, O79 2.20, O83 2.29, O44 2.34"}, "gap_eV": {"r²SCAN+rVV10": 4.35, "HSE06-D3(BJ)": 5.45}, "dipole_e_Å": -0.44, "positions_Å": "Hf24 4.00 3.95 12.77; Hf38 6.21 5.76 11.69; Hf70 7.59 6.55 15.21; Hf72 4.60 1.57 15.97; Hf77 2.01 3.12 15.26; O79 4.14 6.14 12.36; Hf82 1.89 7.03 15.51; F92 3.17 6.84 16.91"}, {"state": "HfF(C₂H₅)₃", "formula": "HfC₆H₁₅F", "other_starts_relaxed_by_dft_lie_higher_by_eV": [0.0], "bonded_neighbours_Å": {"Hf1": "F2 1.90, C17 2.18, C3 2.20, C10 2.20, C18 2.83"}, "bader_charges_e": {"Hf1": 2.33, "F2": -0.72, "C3": -0.47, "C10": -0.47, "C17": -0.46}, "homo_lumo_gap_eV": {"r²SCAN+rVV10": 4.73, "HSE06-D3(BJ)": 5.68}, "positions_Å": "Hf1 7.96 7.98 8.67; F2 7.01 6.38 8.32; C3 7.67 8.47 10.79; C4 7.82 7.22 11.67; H5 6.69 8.94 10.96; H6 8.41 9.23 11.08; H7 7.06 6.48 11.44; H8 7.75 7.44 12.74; H9 8.79 6.73 11.51; C10 10.11 7.64 8.33; C11 10.65 8.17 6.99; H12 10.66 8.10 9.17; H13 10.30 6.56 8.41; H14 10.53 9.25 6.90; H15 11.71 7.96 6.86; H16 10.13 7.72 6.14; C17 7.36 9.68 7.44; C18 8.15 10.76 8.21; H19 6.30 9.95 7.35; H20 7.76 9.56 6.43; H21 9.10 10.39 8.62; H22 7.58 11.14 9.06; H23 8.42 11.61 7.59"}, {"state": "HfF₄", "formula": "HfF₄", "bonded_neighbours_Å": {"Hf1": "F5 1.89, F2 1.89, F4 1.89, F3 1.89"}, "bader_charges_e": {"Hf1": 2.78, "F5": -0.69}}, {"state": "Zn(C₂H₅)₂", "formula": "ZnC₄H₁₀", "bonded_neighbours_Å": {"Zn1": "C2 1.93, C9 1.93"}, "bader_charges_e": {"Zn1": 0.78, "C9": -0.31}}, {"state": "ZnF(C₂H₅)", "formula": "ZnC₂H₅F", "bonded_neighbours_Å": {"Zn1": "F2 1.74, C3 1.90"}, "bader_charges_e": {"Zn1": 0.99, "F2": -0.72, "C3": -0.27}}]}, "run_times": ["r²SCAN+rVV10 relaxation in our DFT code, with the learned potential PET-MAD choosing the steps, 21 runs (92 to 115 atoms): 44 to 365 s each on 16 vCPUs (AMD EPYC, AMD EPYC 9755, Intel Xeon).", "r²SCAN+rVV10 single point in our DFT code, with a search for lower electronic states, 21 runs (92 to 115 atoms): 86 to 413 s each on 16 vCPUs (AMD EPYC, AMD EPYC 9755, Intel Xeon).", "search for low forms with the learned potential PET-MAD and D3(BJ), 8 runs (92 to 115 atoms): 851 to 3,118 s each on 16 vCPUs (AMD EPYC, Intel Xeon).", "search for low forms with the learned potential PET-MAD and D3(BJ), 2 runs (92 to 97 atoms): 1,340 to 1,864 s each on 32 vCPUs (AMD EPYC, Intel Xeon).", "rev-vdW-DF2 single point in our DFT code, with a search for lower electronic states, 5 runs (92 to 115 atoms): 72 to 194 s each on 16 vCPUs (AMD EPYC, AMD EPYC 9755, Intel Xeon, Intel Xeon 6975P-C).", "RPBE single point in our DFT code, with a search for lower electronic states, 5 runs (92 to 115 atoms): 41 to 106 s each on 16 vCPUs (AMD EPYC, AMD EPYC 9755, Intel Xeon 6975P-C).", "HSE06-D3(BJ) single point in our DFT code, with a search for lower electronic states, 2 runs (97 to 115 atoms): 20 to 29 s each on one H100.", "ωB97M-V single point in our DFT code, with a search for lower electronic states, 2 runs (97 to 115 atoms): 52 to 58 s each on one H100.", "HSE06-D3(BJ) single point in our DFT code, with a search for lower electronic states, 2 runs (92 to 109 atoms): 576 to 822 s each on 16 vCPUs (AMD EPYC, AMD EPYC 9755).", "ωB97M-V single point in our DFT code, with a search for lower electronic states, 2 runs (92 to 109 atoms): 1,815 to 2,588 s each on 16 vCPUs (AMD EPYC).", "search for a molecule's low forms with the learned potential OrbMol-v2, 6 runs (2 to 23 atoms): 11 to 92 s each on 8 vCPUs (AMD EPYC, Intel Xeon).", "r²SCAN+rVV10 relaxation of a molecule in our DFT code, with the learned potential OrbMol-v2 choosing the steps, 7 runs (2 to 23 atoms): 12 to 111 s each on 16 vCPUs (AMD EPYC).", "r²SCAN+rVV10 single point of a molecule in our DFT code, with a search for lower electronic states, 5 runs (2 to 15 atoms): 32 to 57 s each on 8 vCPUs (AMD EPYC).", "rev-vdW-DF2 single point of a molecule in our DFT code, with a search for lower electronic states, 5 runs (2 to 15 atoms): 18 to 36 s each on 8 vCPUs (AMD EPYC).", "RPBE single point of a molecule in our DFT code, with a search for lower electronic states, 5 runs (2 to 15 atoms): 9 to 18 s each on 8 vCPUs (AMD EPYC).", "HSE06-D3(BJ) single point of a molecule in our DFT code, with a search for lower electronic states, 2 runs (2 to 8 atoms): 19 to 24 s each on 8 vCPUs (AMD EPYC).", "ωB97M-V single point of a molecule in our DFT code, with a search for lower electronic states, 2 runs (2 to 8 atoms): 65 to 66 s each on 8 vCPUs (AMD EPYC).", "HSE06-D3(BJ) single point in our DFT code, with a search for lower electronic states (92 atoms): 20 s on one H200.", "ωB97M-V single point in our DFT code, with a search for lower electronic states (92 atoms): 46 s on one H200.", "r²SCAN+rVV10 single point of a molecule in our DFT code, with a search for lower electronic states, 2 runs (23 atoms): 56 to 113 s each on 16 vCPUs (AMD EPYC, Intel Xeon).", "rev-vdW-DF2 single point of a molecule in our DFT code, with a search for lower electronic states (23 atoms): 48 s on 16 vCPUs (Intel Xeon).", "RPBE single point of a molecule in our DFT code, with a search for lower electronic states (23 atoms): 20 s on 16 vCPUs (AMD EPYC).", "HSE06-D3(BJ) single point of a molecule in our DFT code, with a search for lower electronic states, 4 runs (5 to 23 atoms): 10 to 14 s each on one H200.", "ωB97M-V single point of a molecule in our DFT code, with a search for lower electronic states, 3 runs (9 to 23 atoms): 15 to 25 s each on one H200.", "ωB97M-V single point of a molecule in our DFT code, with a search for lower electronic states (5 atoms): 17 s on one H100."]}